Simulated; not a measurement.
{"formula": "In2VF4", "space_group": "Pbam", "property": "orbital make-up of the electronic states", "method": {"name": "r²SCAN+U (U = 1 eV on V), with Löwdin's projections of the states", "program": "our DFT code", "known_error": "In our tests on eleven compounds of Cr to Ni, VASP's U, which acts on other orbitals than our DFT code's, gave the d states 1 to 9 points more of the valence edge, in one made the lowest empty state another band's, and moved the d states' centre up by up to 0.4 eV and the anion's p down by up to 0.6 in the five where those were compared, while another choice of orbitals often changes a share by 10 to 60% of itself."}, "notes": ["Our DFT code projects the states on free atoms' orbitals, made orthogonal by Löwdin's method, and our own script averages over energy, so counts and shares are approximate.", "A shell's centre is the mean energy of the middle 80% of its filled states, over all its element's atoms, and its marks are the means around their 10% and 90% points. Its count includes its share of the bonds, so a formally empty shell has one too.", "What a shell has below the lowest energy that is counted, as in the 2s bands of N, O and F, is left out, so its count can be short.", "Energies are from the Fermi level, and states are counted down to −12 eV, or −17 for In 5s. A shell may have gaps between its marks, so its centre is a mean and needn't be a level. Weight in a distant band can pull a mark far out, and the centre too.", "The U lowers the filled states of the shell that it acts on and raises the empty ones, so these figures depend on its size.", "Densities of states are of both spins, and are converged to about 5%, except beside narrow peaks and in dips. Those at the Fermi level are averaged over about 0.1 eV, so beside a steep edge they take in its tail.", "The rest of the states lies in shells that aren't named, such as most elements' outer s, or in no orbital, as between the atoms. Most metals' empty p shells aren't projected on, so their neighbours' counts and shares take in part of that weight.", "These states are calculated without spin–orbit coupling, which would split In 5p.", "The remaining notes are on the crystal's structure and ground state.", "r²SCAN+U can choose the wrong magnetic order, or give one to a crystal that really has none."], "caution": "The crystal's structure or ground state is in some doubt; see the notes after the results.", "values": {"filled_shells": {"In 5s": {"electrons_per_atom": 1.6, "centre_eV": -3.81, "lower_mark_eV": -7.9, "upper_mark_eV": -1.3}, "In 5p": {"electrons_per_atom": 0.7, "centre_eV": -4.81, "lower_mark_eV": -7.6, "upper_mark_eV": -1.7}, "V 3d": {"electrons_per_atom": 3.4, "centre_eV": -1.17, "lower_mark_eV": -6.9, "upper_mark_eV": -0.4}, "F 2p": {"electrons_per_atom": 5.6, "centre_eV": -6.48, "lower_mark_eV": -7.6, "upper_mark_eV": -5.3}}, "states_at_the_fermi_level_per_eV_per_atom": 0.021, "mean_states_per_eV_per_atom_in_ranges_from_the_fermi_level": {"−1.5 to 0 eV": 0.34, "−0.3 to 0 eV": 0.041, "0 to 0.3 eV": 0.041, "0 to 1.5 eV": 0.094}, "shares_at_the_fermi_level_percent": {"In 5p": 40, "V 3d": 28, "In 5s": 18, "F 2p": 11, "the rest": 3}, "states_at_the_fermi_level_per_eV_per_atom_of_its_element": {"In 5s": 0.013, "In 5p": 0.03, "V 3d": 0.041, "F 2p": 0.004}}, "structure": {"cell": {"a": 8.475, "b": 9.231, "c": 3.233}, "sites": [["In", "4g", 0.1415, 0.3449, 0], ["V", "2b", 0, 0, 0.5], ["F", "4g", 0.1333, 0.0802, 0], ["F", "4h", 0.1479, 0.8218, 0.5]], "relaxed_in": "r²SCAN+U (U = 1 eV on V)", "starting_structure": "a calculated one from the Alexandria database"}, "ground_state": {"method": "r²SCAN+U", "program": "our DFT code", "energy_above_hull_meV_per_atom": 83, "magnetic_order": "antiferromagnetic"}, "notes_on_the_results": {"notes": ["Within 1.5 eV of the Fermi level the density of states, per eV and atom and averaged over about 0.1 eV, is highest (1.48) at −0.45 eV. It stays above half of that from −0.62 to −0.33 eV. Within 1.5 eV of the Fermi level it is lowest (0.015) at −0.05 eV.", "The remaining notes are on the crystal's structure and ground state.", "The electrons with a U may settle in several states, and this is the lowest that a search found in this cell.", "The crystal comes out as a metal with its U, which suits insulators: a U favours moments, and an order of charges or orbitals that would open a gap can be missed."]}, "run_times": {"this_property": ["Our DFT code, r²SCAN+U single point with density of states (28 atoms, 120 k-points, 560-point k-mesh for the density of states, spin-polarised): 2.4 min on 16 vCPUs (AMD EPYC)."]}}